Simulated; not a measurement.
{"title": "Cl* + H* → HCl(g), at the two atoms of one dimer (Si–Cl and Si–H) on otherwise H-covered Ge(001)-2×1, with its top layer of Si", "sort": "recombinative desorption", "process": "epitaxy on Ge from the vapour, or its doping, pretreatment or contamination", "equation": "Cl* + H* → HCl(g)", "surface": "H-covered Ge(001)-2×1, with its top layer of Si: rows of dimers, eight to a cell. Each dangling bond bears H, except at the reacting site. The site is the two atoms of one dimer (Si and Si), of which the first bears Cl and the second H. In the equation, * marks a group on the surface.", "series": [{"series": "recombinative desorption, as the top layers change (reaction: Cl* + H* → HCl(g); crystal: Ge; face: (001)-2×1; cover of the other sites: H; site: the two atoms of one dimer)", "what_changes": "the top layers", "here": "with its top layer of Si, at the two atoms of one dimer (Si–Cl and Si–H)"}, {"series": "recombinative desorption, as the reaction changes (crystal: Ge; face: (001)-2×1; cover of the other sites: H; site: the two atoms of one dimer; top layers: with its top layer of Si)", "what_changes": "the reaction", "here": "Cl* + H* → HCl(g), at the two atoms of one dimer (Si–Cl and Si–H)"}, {"series": "recombinative desorption, as the cover of the other sites changes (reaction: Cl* + H* → HCl(g); crystal: Ge; face: (001)-2×1; top layers: with its top layer of Si; at the two atoms of one dimer (Si–Cl and Si–H))", "what_changes": "the cover of the other sites", "here": "H"}, {"series": "recombinative desorption, as the site changes (reaction: Cl* + H* → HCl(g); crystal: Ge; face: (001)-2×1; cover of the other sites: H; top layers: with its top layer of Si)", "what_changes": "the site", "here": "at the two atoms of one dimer (Si–Cl and Si–H)"}], "method": {"slab": "The slab has 7 atomic layers, and was built at the bulk's r²SCAN+rVV10 lattice constants. Its lowest two layers are held, as is the underside's ending of H. The top's reconstruction and cover were chosen, and weren't tested against others. For this record DFT relaxed all but the 64 held atoms of the slab's 160 (Ge₉₆Si₁₆H₄₇Cl), in a periodic cell of 16.00 by 16.00 Å at 90° (2.56 nm²) that is 25 Å high.", "dft": "Plane-wave PAW DFT in our DFT code, with a cutoff of 510 eV (around which the plane waves fade out), the single k-point (0.25, 0.25), Gaussian smearing of 0.02 eV and a dipole correction. Each gas is one molecule in a box, at the same cutoff. Structures were converged on r²SCAN+rVV10's own forces, to 0.03 eV/Å unless a doubt says otherwise, by our optimiser, in which a learned potential only chooses the next point. Each energy is then a single point with a search for lower electronic states, magnetic ones included. The values in HSE06-D3(BJ), rev-vdW-DF2 and RPBE are such single points on r²SCAN+rVV10's structures, and not those methods' own minima or saddles. RPBE has no dispersion term, so can put a state that dispersion binds, as it does a large adsorbed molecule, far too high.", "search": "Paths were searched with the potential PET-MAD (PET-MAD-S 1.6, learned from r²SCAN without spin), with D3(BJ) added. From 3 choices of reacting atoms it relaxed 95 poses with the bonds half made, tried to climb from 3 of them to saddles, and drove the bonds from 10 other starts, and found 11 paths, repeats included. 2 of the lowest paths were then tried in DFT. The record gives one that runs downhill from the gas if there is one, and otherwise the lowest, preferring those without side reactions. A lower path, or another reaction altogether, may exist.", "clusters": "A value “on a cluster” is the slab's in HSE06-D3(BJ), plus the named method's less HSE06-D3(BJ)'s on H13ClGe7Si2, which is cut from each structure around the reacting atoms, with H on its 12 cut bonds. A gas is its own cluster. Those runs are our DFT code's, all-electron and scalar-relativistic, with the functionals in x2c-TZVPPall with added diffuse functions, and with no counterpoise correction. Whatever the cluster leaves out, such as most of a molecule's binding by dispersion, stays the hybrid's. As a test of the cut, the change from r²SCAN+rVV10 to HSE06-D3(BJ) in the reaction energy differs by 0.02 eV between cluster and slab, or 1% of that value.", "zero_point_terms": "They are harmonic, from the vibrations of 8 atoms at and around the reacting bonds, with all the others held. Each is for r²SCAN+rVV10's own states, and needn't suit a method whose value is between others."}, "known_errors": ["This sort of step missed our check against measurements. Against 6 measured barriers to the desorption of H₂ from Si, Ge and diamond, and of HCl and HBr from Ge, with zero-point terms added and the lowest of our mechanisms for each, r²SCAN+rVV10 was off by 0.33 eV on average (15% of their mean size), and too high in 4. On the same structures the error was 0.34 eV (15%) in HSE06-D3(BJ), 0.43 eV (19%) in rev-vdW-DF2, 0.49 eV (21%) in RPBE. Of 8 differences over 0.3 eV between those cases, r²SCAN+rVV10 had the right sign in 8, and was off by 0.63 eV (39%) on average. Most of the references rest on desorption peaks with an assumed prefactor, and are uncertain by about 15%. The largest misses, on diamond, are each for one mechanism. ", "In 94 random steps of this kind, a second search with two to four times the tries found a path more than 0.1 eV lower, or one with no barrier, in 6, where barriers averaged 1.0 eV. Six slower ones hadn't ended, and neither search can find a mechanism that wasn't among its routes.", "On our structures, mostly of non-metals, VASP's single points repeated 133 of r²SCAN+rVV10's barriers to 0.008 eV on average (1% of their mean size), and 159 reaction energies to 0.012 eV (1%). A finer k-mesh moved such values by under 0.01 eV on average (under 1%), and by 0.17 eV at most.", "Energies are electronic ones, extrapolated to no smearing, with no zero-point, thermal or entropy terms and no spin–orbit coupling. They hold for this slab and coverage, and the slab's size wasn't varied for this case."], "reacting_bonds": {"site_and_mechanism": "the two groups join and leave", "bonds_to_form": ["Cl160–H159"], "bonds_to_break": ["Si12–H159"], "pairs_that_the_search_drew_together": ["Si11–H159"], "bonds_free_to_break_or_stay": ["Si11–Cl160"]}, "outcome": "No saddle was found. The atoms were dragged into the product's bonding, and fell out of it when they were let go. So as far as it was followed, the step needs only the rise to the products apart. The rest of the way to the gas wasn't calculated.", "values": [{"quantity": "rise with no saddle", "definition": "The energy of the products apart less that of the surface before the step. r²SCAN+rVV10 found no saddle on the way. The other methods didn't test for one.", "eV": {"r²SCAN+rVV10": 3.01, "HSE06-D3(BJ)": 2.95, "rev-vdW-DF2": 2.7, "RPBE": 2.43, "ωB97M-V on a cluster": 3.1}, "agreement": "The slab's 3 methods with dispersion span 0.31 eV, or 10% of r²SCAN+rVV10's value.", "zero_point_term_to_add_eV": {"r²SCAN+rVV10": -0.07}}, {"quantity": "reaction energy", "definition": "The energy of the products apart less that of the surface before the step. It's negative where the step releases energy. The surface after is the lowest of 3 relaxed forms.", "eV": {"r²SCAN+rVV10": 3.01, "HSE06-D3(BJ)": 2.95, "rev-vdW-DF2": 2.7, "RPBE": 2.43, "ωB97M-V on a cluster": 3.1}, "agreement": "The slab's 3 methods with dispersion agree on the sign, and span 0.31 eV, or 10% of r²SCAN+rVV10's value. RPBE, without dispersion, has the same sign as r²SCAN+rVV10.", "zero_point_term_to_add_eV": {"r²SCAN+rVV10": -0.07}}], "states": {"about": "All of these are r²SCAN+rVV10's, unless a key names another method. An atom's number is its place in the cell, and a bonded neighbour is any atom within about 1.3 times the sum of the covalent radii, which at a saddle can be a mere contact. Energies count from the surface before the step, with any arriving gas far away. Stiff vibrations are the harmonic ones above 1300 cm⁻¹, of the atoms around the reacting bonds alone. Bader's charges are left out where their basins were doubtful, and on a slab with covalent bonds between like atoms, where their signs can mislead. Löwdin's are on another scale, and are too positive by the electrons that their orbitals miss, as their mean shows. A slab's gap and edges are those of the whole thin slab at its k-points, surface states and underside included, so they aren't the material's own. Those points omit Γ, so they can overstate even the slab's gap, and serve only to compare states. Where a molecule has no bound empty level, its LUMO is a state of its box. The dipole is the whole cell's, and is positive where its positive end is on top.", "in_order": [{"state": "the surface before the step", "is": "a minimum", "energy_eV": 0.0, "lengths_Å": {"Cl160–H159": 3.61, "Si12–H159": 1.49, "Si11–H159": 3.22, "Si11–Cl160": 2.09}, "stiff_vibrations_per_cm": [2159], "bonded_neighbours_Å": {"Si11": "Cl160 2.09, Si12 2.42, Ge23 2.42, Ge27 2.42", "Si12": "H159 1.49, Si11 2.42, Ge24 2.42, Ge28 2.42", "H159": "Si12 1.49", "Cl160": "Si11 2.09"}, "loewdin_charges_e": {"Si11": 0.41, "Si12": 0.18, "H159": -0.04, "Cl160": -0.24, "mean of all atoms": 0.03}, "gap_eV": {"r²SCAN+rVV10": 1.62, "HSE06-D3(BJ)": 2.03}, "band_edges_from_the_vacuum_eV": {"r²SCAN+rVV10": {"highest_filled": -5.2, "lowest_empty": -3.58}, "HSE06-D3(BJ)": {"highest_filled": -5.4, "lowest_empty": -3.37}}, "dipole_e_Å": 0.06}, {"state": "the path's start", "is": "a minimum", "energy_eV": 0.0, "lengths_Å": {"Cl160–H159": 3.61, "Si12–H159": 1.49, "Si11–H159": 3.22, "Si11–Cl160": 2.08}}, {"state": "the path's end", "is": "no minimum, but the point to which the atoms were dragged", "energy_eV": 2.86, "lengths_Å": {"Cl160–H159": 1.28, "Si12–H159": 3.4, "Si11–H159": 3.77, "Si11–Cl160": 4.28}}, {"state": "the surface after the step", "is": "a minimum", "bonded_neighbours_Å": {"Si11": "Si12 2.29, Ge23 2.44, Ge27 2.44", "Si12": "Si11 2.29, Ge28 2.39, Ge24 2.39"}, "loewdin_charges_e": {"Si11": -0.08, "Si12": 0.22, "mean of all atoms": 0.03}, "gap_eV": {"r²SCAN+rVV10": 1.11, "HSE06-D3(BJ)": 1.46}, "band_edges_from_the_vacuum_eV": {"r²SCAN+rVV10": {"highest_filled": -4.95, "lowest_empty": -3.84}, "HSE06-D3(BJ)": {"highest_filled": -5.11, "lowest_empty": -3.65}}, "dipole_e_Å": 0.12}, {"state": "the leaving gas", "is": "a molecule of HCl", "lengths_Å": {"Cl160–H159": 1.28}, "stiff_vibrations_per_cm": [2972], "bonded_neighbours_Å": {"H159": "Cl160 1.28", "Cl160": "H159 1.28"}, "loewdin_charges_e": {"H159": 0.28, "Cl160": -0.19, "mean of all atoms": 0.05}, "homo_lumo_gap_eV": {"r²SCAN+rVV10": 7.77, "HSE06-D3(BJ)": 8.28}}]}, "structures": {"about": "Positions in Å of the reacting groups and the atoms that hold them, with the vacuum along +z. The slab is periodic in its plane, so two bonded atoms may be printed a cell apart. The minima and saddles are r²SCAN+rVV10's.", "the path's start": "Si11 8.80 8.00 15.25; Si12 11.21 8.00 15.27; Ge23 8.13 5.99 14.07; Ge24 11.87 6.00 14.08; Ge27 8.13 10.01 14.07; Ge28 11.87 10.00 14.08; H159 11.67 8.00 16.69; Cl160 8.09 8.00 17.21", "the surface after the step": "Si11 8.71 8.00 15.45; Si12 10.91 8.00 14.83; Ge23 8.14 6.03 14.12; Ge24 11.88 5.94 14.09; Ge27 8.14 9.97 14.12; Ge28 11.88 10.06 14.09"}, "run_times": ["relaxations with the learned potential PET-MAD and D3(BJ) (160 atoms): 31 s on 8 vCPUs (AMD EPYC).", "search for the step's paths with the learned potential PET-MAD and D3(BJ) (160 atoms): 3,281 s on 16 vCPUs (AMD EPYC).", "r²SCAN+rVV10 relaxation in our DFT code, with the learned potential PET-MAD choosing the steps, 4 runs (158 to 160 atoms): 120 to 373 s each on 16 vCPUs (AMD EPYC, Intel Xeon).", "r²SCAN+rVV10 single point in our DFT code, with a search for lower electronic states, 7 runs (158 to 160 atoms): 337 to 2,373 s each on 16 vCPUs (AMD EPYC, Intel Xeon, Intel Xeon 6975P-C, Intel Xeon Platinum 8259CL).", "r²SCAN+rVV10 search for saddles and their ends in our DFT code, with the learned potential PET-MAD choosing the steps (160 atoms): 35,625 s on 16 vCPUs (Intel Xeon).", "r²SCAN+rVV10 relaxation of a molecule in our DFT code, with the learned potential PET-MAD choosing the steps (2 atoms): 20 s on 8 vCPUs (Intel Xeon).", "r²SCAN+rVV10 single point of a molecule in our DFT code, with a search for lower electronic states (2 atoms): 20 s on 8 vCPUs (Intel Xeon).", "rev-vdW-DF2 single point of a molecule in our DFT code, with a search for lower electronic states (2 atoms): 18 s on 8 vCPUs (Intel Xeon).", "RPBE single point of a molecule in our DFT code, with a search for lower electronic states (2 atoms): 10 s on 8 vCPUs (Intel Xeon).", "HSE06-D3(BJ) single point of a molecule in our DFT code, with a search for lower electronic states (2 atoms): 17 s on 8 vCPUs (Intel Xeon).", "rev-vdW-DF2 single point in our DFT code, with a search for lower electronic states, 2 runs (158 to 160 atoms): 247 to 493 s each on 16 vCPUs (Intel Xeon 6975P-C, Intel Xeon Platinum 8259CL).", "RPBE single point in our DFT code, with a search for lower electronic states, 2 runs (158 to 160 atoms): 398 to 482 s each on 16 vCPUs (AMD EPYC 9755, Intel Xeon).", "HSE06-D3(BJ) single point in our DFT code, with a search for lower electronic states, 2 runs (158 to 160 atoms): 35 to 36 s each on one H100.", "a run of our DFT code that needed more memory (158 atoms): 1,046 s on 16 vCPUs (Intel Xeon).", "r²SCAN+rVV10 force constants by finite differences in our DFT code, 2 runs (158 to 160 atoms): 999 to 1,261 s each on 16 vCPUs (AMD EPYC, Intel Xeon).", "r²SCAN+rVV10 force constants by finite differences in our DFT code (2 atoms): 51 s on 8 vCPUs (AMD EPYC).", "single points of a molecule or a capped cluster in HSE06-D3(BJ), ωB97M-V, r²SCAN+rVV10, in a triple-zeta basis, in our DFT code, 3 runs (2 to 23 atoms): 4 to 57 s each on 8 vCPUs (Intel Xeon)."]}